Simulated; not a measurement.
{"formula": "Cu2CdSnS4", "space_group": "Pmn2_1", "property": "point defect", "of": {"defect": "Cu on Sn's site"}, "method": {"name": "r²SCAN supercell at one k-point, searched from several starting structures in PBEsol, corrected for its size, and set against HSE06's band edges", "program": "VASP 6.6.1, with our DFT code for the band edges and the permittivity, and pydefect 0.10.1 for the correction"}, "notes": ["Charges from +1 to −3 were calculated, in a supercell of 64 atoms whose images lie 12.2 Å apart. There, at one mean-value k-point, away from Γ, VASP relaxed 15 defect structures with PBEsol, and then, with r²SCAN, the best at each charge that the defect held. A relaxation stops, often at its first step in the second functional, once it is predicted to gain under 4 meV more in the first or 8 meV in the second, and that gain is counted. One that runs out of steps may have up to 50 meV left. The size correction (after Kumagai and Oba) uses a static permittivity of 10.8 to 11.8 by axis, from our DFT code's perturbation theory with r²SCAN. That functional gives this crystal a direct gap of only 0.33 eV, so the permittivity is a rough one, from a coarse k-mesh that avoids the points of high symmetry.", "Where Cu has a partly filled d or f shell, its levels are less sure, since r²SCAN misplaces such a shell.", "The remaining notes are on the crystal's structure and ground state.", "r²SCAN puts Cu's and Ag's filled d levels too high, so such a compound's gap is typically 0.6 to 1.1 eV too narrow, and can close."], "caution": "Some of these results are doubtful; see the notes after them.", "values": {"host_band_gap_eV": 1.13, "stable_charges": [0, -1], "transition_levels": [{"charges": "0/-1", "above_valence_band_eV": 0.02, "below_conduction_band_eV": 1.11, "kind": "probably a shallow acceptor"}], "formation_energy_with_fermi_level_at_valence_band_top_eV": {"0": 1.92, "-1": 1.94, "-2": 3.26, "-3": 5.1}, "formation_energy_with_fermi_level_in_mid_gap_eV": 1.38, "growth_for_these_energies": {"favours_the_defect": "most", "chemical_potentials_from_elements_at_0_K_eV": {"Cu": 0.0, "Sn": -0.14}, "in_equilibrium_with": ["the phases into which the crystal would decompose, in its place", "solid SnS from the Materials Project", "solid Cu₃SnS₄ from Alexandria"]}, "unpaired_electrons": {"0": 3, "-1": 2}}, "structure": {"cell": {"a": 7.853, "b": 6.719, "c": 6.43}, "sites": [["Cu", "4b", 0.2504, 0.1677, 0], ["Cd", "2a", 0, 0.3335, 0.5015], ["Sn", "2a", 0, 0.6737, 0.9994], ["S", "2a", 0, 0.3235, 0.8981], ["S", "2a", 0, 0.6951, 0.3787], ["S", "4b", 0.257, 0.1477, 0.3573]], "relaxed_in": "r²SCAN", "starting_structure": "a guess, made by putting other elements into a known structure and scaling its cell"}, "ground_state": {"method": "r²SCAN", "program": "our DFT code", "energy_above_hull_meV_per_atom": 9, "magnetic_order": "none"}, "notes_on_the_results": {"notes": ["Aligned by the mean electrostatic potential, HSE06's valence-band top lies 0.66 eV below r²SCAN's, and its conduction-band bottom 0.13 eV above r²SCAN's, whose gap is 0.34 eV with the supercell's settings. These values leave out spin–orbit coupling, which narrows the ground state's gap by 0.02 eV. Unless it is said below, a deep level stays put while those edges move, so its depth changes by that edge's shift.", "At a charge of 0 the hole has a wide orbital made of the band's own states, so that hole's energy is counted from the valence-band top, and moves with it from r²SCAN to HSE06.", "At a charge of −1, with two unpaired electrons, it has 4 S at 2.29 Å, where Sn had 4 S at 2.44 Å. At a charge of 0, with three unpaired electrons, it has 4 S at 2.29 Å, where Sn had 4 S at 2.44 Å.", "These energies put the crystal 9 meV per atom above its competing phases of other formulas, which is within the functional's error, so it is taken as level with them, which narrows the chemical potentials' range or fixes them.", "With the Fermi level at the valence-band top, the formation energy is 3.16 eV at a charge of +1. By these runs that charge is never stable, and in a larger cell the defect may not keep it.", "The level (0/−1) is probably shallow, since nearly all of its depth is the correction for the cell's size. The size correction reaches 1.9 eV, so the energy at a charge of −3 is less sure. Each charge's spin was chosen at a k-point that splits degenerate levels, and in PBEsol unless another came close there, so a higher one may be the true one. Only the nearest neighbours are listed, so longer bonds may be left out.", "Another form of this crystal is 3 meV per atom lower, so this one may be unstable to a distortion that this supercell can't hold."], "on_the_method": {"known_error": "This sort of defect wasn't checked systematically, but donors' levels deeper than 0.1 eV were 0.4 eV from measured ones on average, and anion vacancies' 0.6 eV; formation energies were 0.5 eV off for Schottky and Frenkel pairs, nearly all in halides, and a like calculation of neutral oxygen vacancies was 0.8 eV off."}}, "run_times": {"this_property": ["Our DFT code, r²SCAN single point (16 atoms, 36 k-points): 21 s on 4 vCPUs (Intel Xeon).", "Our DFT code, HSE06 single point with band energies (16 atoms, 54 k-points, bands at 1 k-point): 5.2 min on 16 vCPUs (Intel Xeon).", "Our DFT code, r²SCAN single point with band energies (16 atoms, 64 k-points, bands at 4 k-points): 25 s on 4 vCPUs (Intel Xeon).", "Our DFT code, r²SCAN DFPT permittivity and Born charges with their ground state (16 atoms, 36 k-points): 6.5 min on 16 vCPUs (Intel Xeon).", "Our DFT code, r²SCAN DFPT Γ-point phonons with their ground state (16 atoms, 36 k-points): 57 min on 16 vCPUs (Intel Xeon).", "pydefect, finite-size charge corrections, 16 runs: 2 to 3 s each on 4 vCPUs, summing to 33 s.", "Its runs, timed or not, include those on the perfect crystal, and any on an element, but not those behind its hull of competing phases."]}}